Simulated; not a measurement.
{"material": "amorphous B₀.₆P₀.₄O₁.₉ on monolayer WSe₂", "family": "amorphous insulators on monolayer channels", "design": {"channel": "WSe2", "host": "B", "guest": "P", "share": 0.4, "nitrogen": 0}, "what": "one cell of amorphous B₀.₆P₀.₄O₁.₉", "formula": "B24O76P16", "method": "Quenched from the melt with the learned potential PET-MAD, which also gave the vibrations, and relaxed with its cell in r²SCAN (our DFT code). The gap with vibrations is from one snapshot, so its difference from the gap at rest is noisy. A gap is at Γ. It passes over one filled level for every 20 anions, and up to as many empty ones that are spread over fewer than ten atoms. The optical permittivity is from r²SCAN in VASP.", "check_against_measurements": {"summary": "This method failed its check, against 20 barriers for holes by photoemission on MoS₂ and WS₂ of one or more layers. A change of insulator was 1.31 eV off (root mean square), where 0.5 was allowed and predicting no change gives 1.28. The values were 1.0 eV off, and the worst, one each of TiO₂ and ZnO, 2.5 eV. Three changes of channel on silica were 0.95 eV off, against 0.57. Six conduction edges by internal photoemission were from 0.4 eV too low to 1.4 eV too high. These figures are from before hydrogen was tethered to the anions in the melt. The channel's gap, which the barrier for electrons subtracts, is unchecked, as are the density, the permittivity and the bonds.", "properties": {}}, "caveats": ["By our own rule, a cell is partly crystallised if its cations' strongest Bragg peak is over half a perfect crystal's. Glassy ones have 0.15 to 0.4 of it, and some lie between.", "The hybrid's gaps of these glasses can miss those of real films by about 2 eV either way. Silica's is 9.9 eV against a measured 8.9 (Afanas'ev and Stesmans, 2000)."], "quench_ps": 14.1, "partly_crystallised": false, "density_g_cm3": 1.88, "optical_permittivity_zz": 2.049, "gap_ev": {"r2scan": 5.763, "hse06": 6.935, "dielectric_dependent_pbe0": 10.225, "dielectric_dependent_pbe0_with_vibrations": 9.501}, "cations": {"B": {"anions_around": 3.083, "median_bond_angstrom": 1.375}, "P": {"anions_around": 4.0, "median_bond_angstrom": 1.554}}, "largest_force_left_ev_angstrom": 0.283, "structure_from_learned_potential": {"lattice_angstrom": [[12.332, 0.0, 0.0], [0.0, 12.332, 0.0], [0.0, 0.0, 12.332]], "sites_fractional": [["B", 0.0592, 0.5511, 0.7114], ["O", 0.3636, 0.5908, 0.6772], ["O", 0.996, 0.4239, 0.432], ["O", 0.321, 0.2175, 0.7528], ["O", 0.5888, 0.7178, 0.7829], ["O", 0.3894, 0.6748, 0.0216], ["B", 0.1078, 0.5237, 0.2741], ["B", 0.0259, 0.0225, 0.28], ["O", 0.2216, 0.3559, 0.8619], ["P", 0.6371, 0.619, 0.5059], ["O", 0.4941, 0.6563, 0.299], ["O", 0.1071, 0.2567, 0.1374], ["P", 0.3105, 0.3892, 0.9509], ["P", 0.0062, 0.0028, 0.6729], ["O", 0.9733, 0.0808, 0.3653], ["O", 0.6173, 0.5264, 0.7852], ["O", 0.536, 0.8121, 0.1949], ["P", 0.3064, 0.8939, 0.4716], ["O", 0.9153, 0.7314, 0.1906], ["O", 0.6927, 0.8804, 0.7002], ["B", 0.9212, 0.6201, 0.222], ["B", 0.7077, 0.1899, 0.7388], ["O", 0.4818, 0.475, 0.3744], ["O", 0.4826, 0.8546, 0.6685], ["B", 0.5831, 0.4934, 0.8857], ["B", 0.6188, 0.6219, 0.7323], ["O", 0.5628, 0.1792, 0.4795], ["O", 0.0164, 0.5734, 0.2375], ["O", 0.6623, 0.2728, 0.7947], ["O", 0.2492, 0.3755, 0.0609], ["O", 0.4912, 0.1972, 0.6563], ["O", 0.6221, 0.4014, 0.9312], ["O", 0.3234, 0.5154, 0.9356], ["O", 0.0479, 0.085, 0.1869], ["P", 0.4162, 0.9143, 0.7653], ["P", 0.2298, 0.3087, 0.742], ["O", 0.6666, 0.6767, 0.21], ["O", 0.6679, 0.1463, 0.3218], ["O", 0.1664, 0.5487, 0.7231], ["B", 0.8675, 0.0716, 0.7386], ["B", 0.6174, 0.213, 0.391], ["O", 0.9618, 0.5556, 0.701], ["P", 0.1255, 0.378, 0.1092], ["O", 0.1067, 0.9026, 0.9055], ["O", 0.2922, 0.8917, 0.5885], ["O", 0.3165, 0.1207, 0.5678], ["P", 0.5904, 0.2013, 0.0926], ["B", 0.1208, 0.1455, 0.1369], ["O", 0.0633, 0.7031, 0.9345], ["O", 0.3445, 0.78, 0.1839], ["B", 0.4486, 0.0373, 0.0807], ["B", 0.4358, 0.8487, 0.1733], ["P", 0.2699, 0.5249, 0.6497], ["P", 0.1063, 0.0297, 0.8801], ["O", 0.9015, 0.2424, 0.4378], ["B", 0.5644, 0.7124, 0.2392], ["O", 0.3835, 0.0842, 0.0048], ["O", 0.3422, 0.6081, 0.4044], ["P", 0.2904, 0.7096, 0.0952], ["B", 0.7188, 0.587, 0.2434], ["B", 0.1423, 0.8684, 0.3389], ["O", 0.6144, 0.2117, 0.9677], ["B", 0.908, 0.1648, 0.3546], ["O", 0.0895, 0.7882, 0.2774], ["O", 0.9103, 0.9675, 0.756], ["O", 0.2301, 0.7992, 0.021], ["O", 0.5145, 0.5581, 0.9443], ["O", 0.9479, 0.9279, 0.2415], ["O", 0.4125, 0.9464, 0.1303], ["O", 0.0201, 0.0906, 0.9323], ["O", 0.2944, 0.3991, 0.6766], ["O", 0.0472, 0.4281, 0.0374], ["O", 0.2187, 0.624, 0.1324], ["O", 0.7104, 0.1898, 0.1366], ["O", 0.7108, 0.6804, 0.4367], ["O", 0.6799, 0.177, 0.6312], ["P", 0.6006, 0.4449, 0.3725], ["O", 0.41, 0.3272, 0.94], ["O", 0.7818, 0.1207, 0.7833], ["P", 0.9965, 0.8242, 0.2], ["P", 0.1079, 0.801, 0.9807], ["O", 0.2233, 0.5225, 0.5332], ["O", 0.0363, 0.9401, 0.5787], ["O", 0.2251, 0.0678, 0.903], ["O", 0.6537, 0.4878, 0.4805], ["O", 0.9408, 0.1158, 0.663], ["O", 0.6232, 0.3241, 0.3691], ["O", 0.6608, 0.4933, 0.2759], ["O", 0.145, 0.429, 0.2241], ["O", 0.4105, 0.0394, 0.739], ["O", 0.5138, 0.6335, 0.4908], ["O", 0.5256, 0.2836, 0.1471], ["O", 0.5484, 0.0804, 0.1036], ["O", 0.8262, 0.5674, 0.233], ["B", 0.2733, 0.0857, 0.0037], ["B", 0.4545, 0.5993, 0.3905], ["O", 0.2158, 0.8272, 0.412], ["O", 0.3211, 0.867, 0.8145], ["O", 0.5283, 0.9052, 0.8374], ["O", 0.1259, 0.2754, 0.6993], ["B", 0.7421, 0.1745, 0.2416], ["O", 0.3913, 0.9347, 0.4005], ["B", 0.5796, 0.1844, 0.5876], ["B", 0.2469, 0.5641, 0.4284], ["P", 0.5914, 0.839, 0.7424], ["B", 0.6324, 0.2968, 0.8981], ["O", 0.1618, 0.564, 0.3599], ["O", 0.0458, 0.8486, 0.0856], ["O", 0.108, 0.0259, 0.7517], ["O", 0.6597, 0.6263, 0.629], ["B", 0.9502, 0.3365, 0.4376], ["O", 0.8476, 0.1844, 0.2633], ["O", 0.1237, 0.9727, 0.3257], ["P", 0.3781, 0.1408, 0.6657], ["B", 0.4106, 0.5803, 0.9651], ["O", 0.2147, 0.1026, 0.0937]]}, "structure_after_r2scan": {"lattice_angstrom": [[12.489, 0.48, -0.182], [0.48, 12.132, -0.724], [-0.182, -0.724, 11.554]], "sites_fractional": [["B", 0.1062, 0.6486, 0.7043], ["O", 0.3768, 0.5554, 0.7184], ["O", 0.0239, 0.4548, 0.4735], ["O", 0.28, 0.1875, 0.7201], ["O", 0.5812, 0.7011, 0.8513], ["O", 0.364, 0.6707, 0.0046], ["B", 0.1145, 0.5557, 0.3004], ["B", 0.066, 0.0567, 0.2723], ["O", 0.1943, 0.3401, 0.8571], ["P", 0.6406, 0.6145, 0.5525], ["O", 0.5003, 0.704, 0.3456], ["O", 0.1121, 0.2666, 0.1639], ["P", 0.293, 0.3701, 0.9479], ["P", 0.9841, 0.9599, 0.6361], ["O", 0.0172, 0.1529, 0.3373], ["O", 0.6267, 0.5067, 0.8089], ["O", 0.5341, 0.8217, 0.2057], ["P", 0.346, 0.9377, 0.4594], ["O", 0.918, 0.7796, 0.2679], ["O", 0.6934, 0.8707, 0.8626], ["B", 0.9281, 0.6665, 0.2928], ["B", 0.6538, 0.1443, 0.6873], ["O", 0.4988, 0.5066, 0.3672], ["O", 0.533, 0.8529, 0.7233], ["B", 0.572, 0.463, 0.8922], ["B", 0.6248, 0.6117, 0.783], ["O", 0.5295, 0.2328, 0.4326], ["O", 0.0207, 0.6061, 0.2662], ["O", 0.6044, 0.2289, 0.7577], ["O", 0.2437, 0.3685, 0.0687], ["O", 0.4268, 0.1827, 0.5794], ["O", 0.6044, 0.3622, 0.9245], ["O", 0.3015, 0.4957, 0.9366], ["O", 0.1106, 0.071, 0.1636], ["P", 0.4169, 0.89, 0.688], ["P", 0.2, 0.303, 0.723], ["O", 0.6799, 0.7244, 0.2871], ["O", 0.6743, 0.1502, 0.314], ["O", 0.1716, 0.5578, 0.7146], ["B", 0.8352, 0.0326, 0.6895], ["B", 0.6088, 0.2375, 0.3547], ["O", 0.0511, 0.7269, 0.6733], ["P", 0.1252, 0.3842, 0.1266], ["O", 0.0587, 0.8948, 0.9276], ["O", 0.4216, 0.875, 0.5488], ["O", 0.2889, 0.0407, 0.5494], ["P", 0.5834, 0.151, 0.0718], ["B", 0.1494, 0.158, 0.1234], ["O", 0.0863, 0.6832, 0.9089], ["O", 0.3478, 0.7843, 0.1957], ["B", 0.4558, 0.9765, 0.0205], ["B", 0.4325, 0.8516, 0.1722], ["P", 0.2825, 0.5096, 0.6596], ["P", 0.0844, 0.003, 0.8704], ["O", 0.8995, 0.3128, 0.382], ["B", 0.5717, 0.7473, 0.2814], ["O", 0.3817, 0.0423, 0.9553], ["O", 0.3542, 0.6388, 0.4299], ["P", 0.2819, 0.7156, 0.103], ["B", 0.7344, 0.6439, 0.3477], ["B", 0.1664, 0.9013, 0.356], ["O", 0.5966, 0.1687, 0.94], ["B", 0.9231, 0.2076, 0.3198], ["O", 0.1134, 0.8172, 0.2901], ["O", 0.8777, 0.9217, 0.6905], ["O", 0.2073, 0.8094, 0.0418], ["O", 0.4897, 0.5248, 0.9472], ["O", 0.9785, 0.9681, 0.2408], ["O", 0.401, 0.9329, 0.1087], ["O", 0.0134, 0.0992, 0.911], ["O", 0.28, 0.3798, 0.6758], ["O", 0.0414, 0.4279, 0.0518], ["O", 0.2197, 0.6324, 0.1436], ["O", 0.7068, 0.1397, 0.1109], ["O", 0.7142, 0.6697, 0.4811], ["O", 0.6153, 0.1259, 0.5738], ["P", 0.6165, 0.4652, 0.3705], ["O", 0.3883, 0.2967, 0.9194], ["O", 0.7393, 0.0792, 0.7215], ["P", 0.0054, 0.8449, 0.2251], ["P", 0.0935, 0.787, 0.984], ["O", 0.2695, 0.5063, 0.5272], ["O", 0.0247, 0.9126, 0.5234], ["O", 0.2077, 0.0071, 0.8851], ["O", 0.654, 0.4838, 0.5059], ["O", 0.9206, 0.0822, 0.6451], ["O", 0.6365, 0.3419, 0.3312], ["O", 0.6893, 0.5287, 0.3068], ["O", 0.152, 0.4516, 0.2461], ["O", 0.4222, 0.0291, 0.7106], ["O", 0.5215, 0.6471, 0.5384], ["O", 0.5218, 0.2383, 0.146], ["O", 0.5501, 0.032, 0.0648], ["O", 0.8456, 0.6248, 0.3355], ["B", 0.2764, 0.0638, 0.9685], ["B", 0.4654, 0.6293, 0.4162], ["O", 0.2523, 0.8642, 0.4267], ["O", 0.3244, 0.8484, 0.7347], ["O", 0.4971, 0.8747, 0.9375], ["O", 0.0999, 0.2833, 0.6621], ["B", 0.744, 0.1536, 0.2232], ["O", 0.4078, 0.9788, 0.3719], ["B", 0.5287, 0.178, 0.5259], ["B", 0.2689, 0.5844, 0.4448], ["P", 0.5862, 0.8324, 0.8559], ["B", 0.6011, 0.2554, 0.8772], ["O", 0.1747, 0.6037, 0.3883], ["O", 0.0164, 0.7965, 0.0931], ["O", 0.0761, 0.9629, 0.7342], ["O", 0.6755, 0.629, 0.6804], ["B", 0.9665, 0.3833, 0.4311], ["O", 0.8482, 0.1676, 0.2423], ["O", 0.148, 0.0073, 0.3462], ["P", 0.3565, 0.1122, 0.6401], ["B", 0.3872, 0.5617, 0.9587], ["O", 0.2309, 0.1445, 0.0466]]}, "run_times": ["r²SCAN and HSE06 on the channel in our DFT code, 2 runs (3 to 12 atoms): 24 to 45 s each on 16 vCPUs (AMD EPYC, Intel Xeon).", "melt, quench and vibrations of the glass with PET-MAD, 6 runs (116 atoms): 2,556 to 2,947 s each on 4 vCPUs (AMD EPYC).", "r²SCAN relaxation of the glass in our DFT code, 6 runs (116 atoms): 564 to 1,702 s each on 16 vCPUs (AMD EPYC).", "levels of the glass in our DFT code, once with HSE06 and twice with dielectric-dependent PBE0, 6 runs (116 atoms): 204 to 500 s each on 16 vCPUs (AMD EPYC).", "melt and quench of the film with PET-MAD, 16 runs (157 atoms): 1,180 to 2,728 s each on 4 vCPUs (AMD EPYC, Intel Xeon).", "relaxation of the sheet on the film with PET-MAD and D3, 16 runs (193 atoms): 499 to 856 s each on 4 vCPUs (AMD EPYC).", "r²SCAN+rVV10 relaxation of the stack in our DFT code, 16 runs (193 atoms): 77 to 169 s each on 16 vCPUs (AMD EPYC, Intel Xeon)."]}